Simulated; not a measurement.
{"formula": "Eu2Pt3CuSi4", "space_group": "P-4m2", "property": "magnetic ground state among collinear orders", "method": {"name": "r²SCAN", "program": "dft", "known_error": "On compounds whose moments are Eu's in our tests, it told rightly whether a magnet has a net moment or is an antiferromagnet in 40 of 65, gave a net moment to 25 of the 51 antiferromagnets, and gave moments to all 6 that have no magnetic order. Its competing phases and elements may have used any of our builds. Put on one zero, their energies agreed within 0.13 meV per atom in nine of ten, but about one magnetic run in fifty ended in another state."}, "notes": ["The moments are spins alone, and a site's is that within a sphere whose radius is about 0.4 of its atom's shortest bond.", "The values with spin–orbit coupling rest on a further run, with no atom moved and the spins started along c. All the others leave it out.", "r²SCAN puts Eu's filled 4f levels too high, which narrows the gap of a compound of divalent Eu or closes it, and its volume can be 5% too small. It also binds trivalent Eu too weakly, by about 0.6 eV for each Eu atom beyond its usual error, in our test against measurement.", "r²SCAN can choose the wrong magnetic order in a metal."], "caution": "Some of these results are doubtful; see the notes after them.", "values": {"magnetic_order": "antiferromagnetic", "kind_of_order_is_decided_in_this_method": true, "net_moment_μB_per_formula_unit": 0.0, "site_moments_μB": {"Eu": [6.69, -6.69]}, "with_spin_orbit": {"sizes_of_spin_moments_μB": {"Eu": 6.64}}, "without_it_on_the_same_k_points": {"sizes_of_spin_moments_μB": {"Eu": 6.69}}, "list_of_orders": [{"order": "the ground state's order (spins opposed in all of the Eu–Eu pairs at 4.22 Å and half at 5.76 Å)", "energy_meV_per_magnetic_atom": -19.7}, {"order": "spins opposed in half of the Eu–Eu pairs at 4.22 Å and half at 5.76 Å", "energy_meV_per_magnetic_atom": -17.6}, {"order": "spins opposed in none of the Eu–Eu pairs at 4.22 Å and all at 5.76 Å", "energy_meV_per_magnetic_atom": -4.9}, {"order": "parallel spins", "energy_meV_per_magnetic_atom": 0}]}, "structure": {"cell": {"a": 4.223, "c": 9.845}, "sites": [["Eu", "2g", 0, 0.5, 0.2501], ["Pt", "1a", 0, 0, 0], ["Pt", "2g", 0, 0.5, 0.6234], ["Cu", "1b", 0.5, 0.5, 0], ["Si", "1c", 0.5, 0.5, 0.5], ["Si", "1d", 0, 0, 0.5], ["Si", "2g", 0, 0.5, 0.871]], "relaxed_in": "r²SCAN", "starting_structure": "a guess, made by putting other elements into another crystal's structure, and relaxing or resizing it with learned potentials"}, "ground_state": {"method": "r²SCAN", "program": "dft", "energy_above_hull_meV_per_atom": 0}, "notes_on_the_results": {"notes": ["By their coarse meshes of k-points, the list's energies can be several meV off.", "Spins are opposed in all of the Eu–Eu pairs at 4.22 Å and in half at 5.76 Å. The spins form alternating (110) layers, 3.0 Å apart.", "This is the lowest state found from eight collinear starts. The list's distances and energies, per Eu, are from rougher runs with fewer k-points, on the structure relaxed from parallel spins. With the full k-points, and relaxed only where that promised a gain, this state lies 18.4 meV per Eu below parallel spins. Relaxing this order promised next to no gain, so its structure is the one to which the parallel start relaxed. The list leaves out further states, from −11.1 up.", "Spin–orbit coupling takes the ground state's density of states at the Fermi level from 0.63 to 0.80 per eV per atom. So large a change may come from a sharp peak, and is then unreliable."]}}